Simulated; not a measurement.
{"formula": "ZrVZn4", "space_group": "F-43m", "property": "magnetocrystalline anisotropy and orbital moments", "method": {"name": "r²SCAN with spin–orbit coupling, by second variation with a local stand-in for r²SCAN's exchange–correlation kernel in the spins' response", "program": "dft", "known_error": "We haven't tested its orbital moments against measurements."}, "notes": ["Orbital moments are means over a site's atoms, within atomic spheres, in second variation, and positive where parallel to the atom's spin.", "The finest k-mesh has 432 points, with 62 empty bands and a smearing of 0.1 eV.", "The remaining notes are on the crystal's structure and ground state.", "r²SCAN can give a metal moments that are too large, or that the real one lacks, and can choose the wrong order."], "structure": {"cell": {"a": 7.161}, "sites": [["Zr", "4a", 0, 0, 0], ["V", "4c", 0.25, 0.25, 0.25], ["Zn", "16e", 0.6249, 0.6249, 0.6249]], "relaxed_in": "r²SCAN", "starting_structure": "a calculated one from the Alexandria database"}, "values": {"anisotropy_constant_MJ_per_m3": null, "spin_magnetisation_T": 0.36, "orbital_moments_μB": {"spins along a": {"V": -0.036}}}, "ground_state": {"method": "r²SCAN", "program": "dft", "energy_above_hull_meV_per_atom": 0, "magnetic_order": "ferromagnetic"}, "notes_on_the_results": {"notes": ["Spin–orbit coupling is added to the collinear state by second variation. In r²SCAN the spin moments within atomic spheres are V 2.53 μB.", "The crystal and its order are cubic, so to second order in the coupling no direction is favoured. The fourth-order constant that is left isn't calculated. In a metal it is usually some hundredths of a MJ/m³, but can be much more where an atom has a large orbital moment."]}, "run_times": {"this_property": ["r²SCAN single point with force-theorem magnetic anisotropy (6 atoms, 432 k-points, spin-polarised): 33 s on 4 vCPUs (AMD EPYC)."]}}